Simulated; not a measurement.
{"formula": "Bi2Te2S", "space_group": "P2_1/m", "property": "electric field gradients and quadrupole couplings", "method": {"name": "r²SCAN+rVV10", "program": "dft", "known_error": "In our tests on 74 crystals, 83 quadrupole couplings of various elements lay typically 10% from the measured ones, and within 25% four times in five, though small ones can be far off."}, "notes": ["The gradients are for atoms at rest. Vzz is the tensor's principal value of largest size. A coupling is the size of eQVzz/h, for the isotope's tabulated quadrupole moment Q (Stone, IAEA, INDC(NDS)-0833, 2021, and for Bi arXiv:2503.19488). A site's number counts its element's sites in the structure's order. The gradients are calculated with harder PAW data than usual, which can change the gradients at elements other than Bi by about a tenth.", "Spin–orbit coupling is left out, which can move the gradients at and beside Bi and Te. In our tests it moved some heavy elements' by next to nothing, and Bi's in Bi₂Se₃ by over half.", "The remaining notes are on the crystal's structure and ground state.", "The ground state's two gaps alone don't show whether spin–orbit coupling has inverted the bands.", "Without spin–orbit coupling, the gap in r²SCAN+rVV10 of a compound of Pb, Bi or Po can be far wider than the real one, as it is in PbTe and Bi₂Te₃.", "With spin–orbit coupling a gap in r²SCAN+rVV10 is usually too narrow, unless the bands are inverted, so it needn't be nearer the real one than the gap without."], "structure": {"cell": {"a": 6.237, "b": 4.355, "c": 12.187, "beta": 101.94}, "sites": [["Bi", "2e", 0.0998, 0.25, 0.1448], ["Bi", "2e", 0.2817, 0.25, 0.5925], ["Te", "2e", 0.6317, 0.25, 0.2312], ["Te", "2e", 0.8039, 0.25, 0.6124], ["S", "2e", 0.7722, 0.25, 0.9571]], "relaxed_in": "r²SCAN+rVV10", "starting_structure": "a calculated one from the Alexandria database"}, "values": {"sites": {"Bi1": {"Vzz_1e21_V_per_m2": -9.87, "asymmetry": 0.16, "Vzz_axis": "at 67° to its shortest bond (to S)", "isotope": "209Bi", "quadrupole_coupling_size_MHz": 101, "highest_NQR_line_MHz": 16.8}, "Bi2": {"Vzz_1e21_V_per_m2": 11.8, "asymmetry": 0.18, "Vzz_axis": "along a (towards a neighbouring Te)", "isotope": "209Bi", "quadrupole_coupling_size_MHz": 120, "highest_NQR_line_MHz": 19.9}, "Te1": {"Vzz_1e21_V_per_m2": -5.42, "asymmetry": 0.13}, "Te2": {"Vzz_1e21_V_per_m2": 29.5, "asymmetry": 0.6}, "S": {"Vzz_1e21_V_per_m2": -6.19, "asymmetry": 0.4, "isotope": "33S", "quadrupole_coupling_size_MHz": 10.4, "highest_NQR_line_MHz": 5.33}}}, "ground_state": {"method": "r²SCAN+rVV10", "program": "dft", "energy_above_hull_meV_per_atom": 95, "magnetic_order": "none"}, "notes_on_the_results": {"notes": ["By Löwdin's projections, Bi1's p orbital along the axis of Vzz holds 0.80 electrons, and the two across it 0.76 each on average; Bi2's p orbital along the axis of Vzz holds 0.84 electrons, and the two across it 0.88 each on average. These counts move charge from anions to cations, so they compare only between sites with like neighbours, and to about 0.03 electron. In our tests an imbalance of under 0.2 electron followed the gradient poorly.", "The remaining notes are on the crystal's structure and ground state.", "Started from a learned potential's guess instead, DFT relaxes the crystal into another form, with space group P2_1/m and 34.35 Å³ per atom, which is 41 meV per atom lower.", "The crystal lies 95 meV per atom above another structure of this formula, a measured one (COD 9012420) in space group R-3m."]}, "run_times": {"this_property": ["r²SCAN+rVV10 single point with electric field gradients (10 atoms, 120 k-points, 800 eV cutoff): 24 s on 16 vCPUs (AMD EPYC).", "r²SCAN+rVV10 single point (10 atoms, 120 k-points): 12 s on 16 vCPUs (AMD EPYC).", "Together these used 9.6 vCPU-minutes."]}}